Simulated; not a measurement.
{"formula": "Mn6FeRu", "space_group": "Cmmm", "property": "magnetocrystalline anisotropy and orbital moments", "method": {"name": "r²SCAN with spin–orbit coupling, in the projected form, by second variation, summed by tetrahedra, without the spins' canting", "program": "dft", "known_error": "On 20 ferromagnetic metals in our tests, given their measured structures and orders, it had the measured easy direction for 16 and the anisotropy constant within a factor of two for 10, but another order can reverse its sign. r²SCAN has no unique form for spins that can tilt. On 60 random magnets with small cells, in the DFT code but with smearing, older PAW data and coarser k-meshes, the spin–orbit part in its multicollinear form, which we trust less, differed from the projected form's by a median of 21%, and had the other sign for 6."}, "notes": ["The anisotropy field is 2K/M, the magnetic hardness is √(K/μ₀M²), and the bound on the energy product is for a coercivity as large as that field.", "The anisotropy is for 0 K, and includes the dipolar energy. We haven't tested the orbital moments against measurements.", "The remaining notes are on the crystal's structure and ground state.", "r²SCAN puts the magnetic metals Cr, Fe and Co too low in energy beside many of their compounds, so one that has been made can seem unstable, most of all where that element is among its competing phases.", "A non-collinear magnetic order, of which none was calculated, may be lower.", "r²SCAN can give a metal moments that are too large, or that the real one lacks, and can choose the wrong order.", "r²SCAN's large moments on Mn made several metals' volumes over 5% too large in our tests."], "structure": {"cell": {"a": 7.094, "b": 7.851, "c": 3.92}, "sites": [["Mn", "4e", 0.25, 0.25, 0], ["Mn", "4h", 0.2479, 0, 0.5], ["Mn", "4j", 0, 0.2529, 0.5], ["Fe", "2a", 0, 0, 0], ["Ru", "2b", 0.5, 0, 0]], "relaxed_in": "r²SCAN", "starting_structure": "a calculated one from the Alexandria database"}, "values": {"anisotropy_constant_MJ_per_m3": 0.53, "anisotropy_energy_meV_per_magnetic_atom": 0.052, "easy_axis": "b", "hard_axis": "a", "direction_is_clear_of_the_k_point_error": true, "anisotropy_field_T": 1.3, "magnetic_hardness_parameter": 0.8, "bound_on_the_energy_product_kJ_per_m3": 210, "spin_magnetisation_T": 1.03, "orbital_moments_μB": {"spins along b": {"Mn1": 0.007, "Mn2": 0.012, "Mn3": 0.009, "Fe": 0.048, "Ru": 0.004}, "spins along c": {"Mn1": 0.012, "Mn2": 0.007, "Mn3": 0.009, "Fe": 0.048, "Ru": 0.005}}}, "ground_state": {"method": "r²SCAN", "program": "dft", "energy_above_hull_meV_per_atom": 15, "magnetic_order": "ferrimagnetic"}, "notes_on_the_results": {"notes": ["In the calculated order, spins are opposed in all of the Mn1–Mn3 pairs at 2.64 Å and in none of the Fe–Mn1 pairs at 2.65 Å. An element's sites are numbered as they come in the structure. The real crystal's pattern can be another.", "Spin–orbit coupling is added to the collinear state by second variation. In r²SCAN the spin moments within atomic spheres are Mn1 3.56, Mn2 3.55, Mn3 −3.72, Fe 2.63, Ru 0.33 μB. The magnetic atoms are taken to be those of Mn1, Mn2, Mn3 and Fe.", "The easiest direction is b. Spins along c cost 0.052 meV per magnetic atom more, and along a, the hardest, 0.060. The barrier between the first two is K = 0.53 MJ/m³, to within about 0.02 from the k-points and how they are summed.", "In meV per magnetic atom, the energy along c less that along b is made of +0.053 from spin–orbit coupling in second variation with smearing, +0.001 from removing the smearing and −0.002 from the dipolar fields between the atoms (without a sample's shape). Half the change in each element's spin–orbit energy is Mn +0.006, Fe +0.004, Ru +0.041. That splits what two elements cause together equally between them, and would add up to the first part if second order were exact.", "Orbital moments are means over a site's atoms, projected on orthogonalised (Löwdin) atomic orbitals, in second variation, and positive where parallel to the atom's spin.", "The dipolar part is summed over the spin density of the run without spin–orbit coupling. It leaves out each atom's field on itself, taking an atom to be all the points that lie nearest to it.", "In its projected form, r²SCAN sees the spin density only along the direction that is being tested, so a tilt of the spins away from that direction has no exchange field. Symmetry lets the spins cant when they lie along some of these directions. The projected form leaves out the energy of that canting, which can exceed the whole anisotropy, and reverse its sign.", "The finest k-mesh has 3,456 points. The directions' energies are summed on it by tetrahedra, which have no smearing but converge more slowly with the k-mesh. The density, the spin and orbital moments and the elements' shares have a Gaussian smearing of 0.1 eV. The PAW data and the cutoff, of 561 eV, are the defaults of the DFT code."]}, "run_times": {"this_property": ["r²SCAN single point (8 atoms, 432 k-points, spin-polarised): 32 s on 4 vCPUs (Intel Xeon).", "NumPy and SciPy, dipolar sum over the spin density: 5 s on 4 vCPUs (Intel Xeon).", "r²SCAN single point with force-theorem magnetic anisotropy, continued from the converged state (8 atoms, 432 k-points, 3,456-point k-mesh for the non-self-consistent bands, spin-polarised): 5.7 min on 4 vCPUs (Intel Xeon).", "Together these used 25 vCPU-minutes."]}}